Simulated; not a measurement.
{"material": "Pd₃B on diamond(001)", "family": "contacts to diamond", "design": {"semiconductor": "diamond", "face": "(001)", "contact": "Pd3B", "termination": null}, "name": "Pd₃B on diamond(001)", "semiconductor": "diamond", "semiconductor_face": "(001)", "contact": "Pd3B", "contact_structure": "relaxed from COD 1511295", "contact_space_group": "Pnma", "spin": "none, so any magnetic order is left out", "terminating_element": null, "segregated_element": null, "method": "Periodic cells of alternating semiconductor and contact, each with two interfaces and its own orientation of the contact, which takes the strain. The learned potential PET-MAD chose each cell's endings and arrangement. Our DFT code then relaxed all but the semiconductor's middle in r²SCAN (PAW, 480 eV). A barrier joins r²SCAN's Fermi level to the bulk's HSE06 band edges through the electrostatic potential in that middle, with spin–orbit coupling in the valence edge. It and the interface energy are means of the cell's two interfaces. The interface energy is against the bulk semiconductor and the strained contact, whose strain energy is the learned potential's, at the chemical potentials given, which are in the middle of any range that is left free, and against the pure element for any added atoms. That with no reservoir has each cell at the potentials that favour it least, of those that the two crystals allow. A relaxation has settled once its forces are under 0.12 eV/Å and the next step promises under 0.03 eV, or once they are under 0.35 eV/Å and two steps have gained under 0.03 eV.", "check_against_measurements": {"summary": "This method failed its comparison with measurements on such contacts. Against published hole barriers of 38 contacts on bare or terminated diamond, it was 0.62 eV off (root mean square), and 0.31 eV too high on average. The difference between two contacts or terminations was 0.66 eV off, which ties with the 0.67 eV of predicting none. Compounds and interface energies are unchecked. That comparison came before terminated faces were made to keep their order, and a rerun of most of those cases was no better. The calculated gap is 5.30 eV, against a measured 5.47 (as quoted by Baumann and Nemanich, Journal of Applied Physics 83, 2072, 1998). So these values are this method's, and aren't known to be a real contact's.", "properties": {}}, "notes": ["with one cell, the barrier is that of the arrangement found, and another search could give a different one", "every interface is clean and at 0 K; the search lets the outer 3 to 4 Å of each crystal mix, which for a reactive metal can take up most or all of the contact, as that may be only 11 Å thick", "the search is short and can miss the lowest arrangement, and the barriers have no image lowering or band bending", "the k-mesh is shifted to leave out the zone's centre, so states at a band's very edge aren't sampled; a negative barrier means that the Fermi level lies in the band, and its size is rough", "VASP supplied the band edges' small steps from the k-mesh to the true extrema, and the spin–orbit shift"], "electron_barrier_eV": 4.28, "hole_barrier_eV": 1.01, "hse06_band_gap_eV": 5.3, "interface_energy_J_per_m2": 4.37, "interface_energy_with_no_reservoir_J_per_m2": 4.37, "values_are": "means over the cells", "cells_without_a_result": 0, "barrier_standard_error_eV": 0.14, "barrier_standard_error_is": "from the 0.14 eV by which such a contact's cells usually scatter", "chemical_potentials_against_the_elements_eV": {"C": 0.0, "Pd": -0.18, "B": -0.55}, "cells": [{"contact_face": "(100)", "contact_strains_percent": [3.7, -1.0], "area_angstrom2": 38.0, "formula": "C101B11Pd33", "electron_barrier_eV": 4.28, "hole_barrier_eV": 1.01, "interface_energy_J_per_m2": 4.37, "k_mesh": [6, 4, 1], "largest_force_eV_per_angstrom": 0.298, "relaxation_settled": true, "thickest_mixed_layer_angstrom": 0.0, "contact_atoms": 44, "contact_atoms_over_3.6_angstrom_from_the_semiconductors": 28, "structure_from_the_learned_potential": {"lattice_angstrom": [[5.035, 0.0, 0.0], [0.0, 7.553, 0.0], [-2.057, -0.87, 30.463]], "species": ["B", "Pd", "Pd", "Pd", "B", "Pd", "Pd", "Pd", "Pd", "B", "Pd", "B", "C", "C", "C", "C", "C", "C", "C", "C", "C", "C", "C", "C", "C", "C", "C", "C", "C", "C", "C", "C", "C", "C", "C", "C", "C", "C", "C", "C", "C", "C", "C", "C", "C", "C", "C", "C", "C", "C", "C", "C", "C", "C", "C", "C", "C", "C", "C", "C", "C", "C", "C", "C", "C", "C", "C", "C", "C", "C", "C", "C", "C", "C", "C", "C", "C", "C", "C", "C", "C", "C", "C", "C", "C", "C", "C", "C", "C", "C", "C", "C", "C", "C", "C", "C", "C", "C", "C", "C", "C", "C", "C", "C", "C", "C", "C", "C", "C", "C", "C", "C", "C", "Pd", "Pd", "Pd", "Pd", "Pd", "B", "Pd", "Pd", "B", "Pd", "Pd", "Pd", "Pd", "B", "Pd", "Pd", "B", "Pd", "Pd", "Pd", "Pd", "B", "Pd", "Pd", "B", "Pd", "Pd", "Pd", "Pd", "B", "Pd", "Pd"], "cartesian_positions_angstrom": [[0.644, 2.135, -11.469], [4.403, 7.29, -11.212], [4.526, 4.547, -11.163], [2.067, 3.354, -10.374], [3.057, 6.041, -10.154], [1.725, 0.696, -10.041], [1.12, 5.652, -9.142], [4.703, 2.449, -9.122], [3.847, 7.539, -8.607], [2.683, 2.396, -8.626], [3.63, 4.851, -8.559], [1.242, 7.497, -8.137], [2.077, 2.492, -7.143], [0.421, 2.502, -7.095], [2.43, -0.003, -7.074], [0.454, 5.06, -7.057], [0.099, 0.008, -7.044], [2.07, 5.053, -7.031], [0.078, 3.771, -6.295], [2.415, 3.766, -6.274], [2.459, 1.256, -6.25], [0.048, 1.269, -6.249], [2.469, 6.298, -6.236], [0.055, 6.302, -6.234], [3.768, 3.772, -5.436], [3.776, 6.273, -5.385], [3.773, 1.287, -5.393], [1.251, 3.765, -5.275], [1.26, 1.242, -5.282], [1.263, 6.324, -5.269], [3.782, 5.029, -4.489], [3.78, 2.532, -4.492], [3.776, 0.004, -4.493], [1.254, 5.032, -4.426], [1.254, 2.51, -4.415], [1.259, 0.003, -4.412], [2.518, 0.0, -3.561], [2.518, 2.518, -3.561], [2.518, 5.036, -3.561], [0.0, 0.0, -3.561], [0.0, 2.518, -3.561], [0.0, 5.036, -3.561], [2.518, 1.259, -2.67], [2.518, 3.777, -2.67], [2.518, 6.294, -2.67], [0.0, 1.259, -2.67], [0.0, 3.777, -2.67], [5.036, 6.294, -2.67], [3.777, 6.294, -1.78], [3.777, 1.259, -1.78], [3.777, 3.777, -1.78], [1.259, 6.294, -1.78], [1.259, 1.259, -1.78], [1.259, 3.777, -1.78], [3.777, 7.553, -0.89], [3.777, 2.518, -0.89], [3.777, 5.036, -0.89], [1.259, 7.553, -0.89], [1.259, 2.518, -0.89], [1.259, 5.036, -0.89], [0.0, 5.036, 0.0], [0.0, 0.0, 0.0], [0.0, 2.518, 0.0], [2.518, 5.036, 0.0], [2.518, 0.0, 0.0], [2.518, 2.518, 0.0], [0.0, 6.294, 0.89], [0.0, 1.259, 0.89], [0.0, 3.777, 0.89], [2.518, 6.294, 0.89], [2.518, 1.259, 0.89], [2.518, 3.777, 0.89], [1.259, 3.777, 1.78], [1.259, 6.294, 1.78], [1.259, 1.259, 1.78], [3.777, 3.777, 1.78], [3.777, 6.294, 1.78], [3.777, 1.259, 1.78], [1.259, 5.036, 2.67], [1.259, 7.553, 2.67], [1.259, 2.518, 2.67], [3.777, 5.036, 2.67], [3.777, 7.553, 2.67], [3.777, 2.518, 2.67], [2.518, 2.518, 3.561], [2.518, 5.036, 3.561], [2.518, 0.0, 3.561], [5.036, 2.518, 3.561], [5.036, 5.036, 3.561], [5.036, 0.0, 3.561], [5.026, 1.26, 4.397], [2.512, 1.257, 4.4], [2.523, 6.312, 4.474], [2.524, 3.761, 4.476], [5.045, 3.764, 4.477], [5.043, 6.306, 4.483], [3.762, 1.258, 5.239], [1.252, 1.258, 5.243], [3.79, 6.324, 5.394], [3.799, 3.752, 5.39], [1.256, 3.758, 5.4], [1.262, 6.316, 5.403], [3.77, 2.417, 6.228], [3.765, 0.101, 6.231], [3.738, 5.038, 6.242], [1.248, 0.1, 6.238], [1.251, 2.419, 6.235], [1.326, 5.038, 6.26], [5.02, 0.476, 7.038], [2.511, 2.094, 7.029], [2.508, 0.442, 7.033], [5.024, 2.042, 7.034], [2.548, 5.039, 7.068], [0.049, 5.048, 7.862], [2.494, 3.635, 8.57], [2.487, 6.442, 8.565], [4.963, 7.476, 9.108], [4.976, 2.609, 9.102], [1.057, 5.003, 9.829], [2.425, 1.255, 9.992], [4.071, 5.032, 10.489], [0.491, 1.26, 10.782], [1.666, 3.654, 11.262], [1.665, 6.39, 11.24], [4.198, 2.595, 11.889], [4.203, 7.46, 11.9], [3.014, 5.026, 12.398], [1.58, 1.244, 12.731], [0.006, 5.026, 13.181], [3.587, 1.251, 13.505], [2.442, 3.664, 13.928], [2.425, 6.39, 13.908], [4.942, 2.59, 14.641], [4.912, 7.448, 14.68], [1.075, 5.023, 15.059], [2.525, 1.252, 15.44], [4.089, 5.02, 15.874], [0.515, 1.237, 16.236], [1.667, 3.669, 16.614], [1.694, 6.401, 16.582], [4.218, 2.575, 17.362], [4.274, 7.445, 17.479], [2.982, 5.041, 17.727], [1.646, 1.266, 18.206], [-0.032, 4.974, 18.548]]}, "structure_relaxed_in_r2scan": {"lattice_angstrom": [[5.035, 0.0, 0.0], [0.0, 7.553, 0.0], [-2.085, -0.777, 30.432]], "species": ["B", "Pd", "Pd", "Pd", "B", "Pd", "Pd", "Pd", "Pd", "B", "Pd", "B", "C", "C", "C", "C", "C", "C", "C", "C", "C", "C", "C", "C", "C", "C", "C", "C", "C", "C", "C", "C", "C", "C", "C", "C", "C", "C", "C", "C", "C", "C", "C", "C", "C", "C", "C", "C", "C", "C", "C", "C", "C", "C", "C", "C", "C", "C", "C", "C", "C", "C", "C", "C", "C", "C", "C", "C", "C", "C", "C", "C", "C", "C", "C", "C", "C", "C", "C", "C", "C", "C", "C", "C", "C", "C", "C", "C", "C", "C", "C", "C", "C", "C", "C", "C", "C", "C", "C", "C", "C", "C", "C", "C", "C", "C", "C", "C", "C", "C", "C", "C", "C", "Pd", "Pd", "Pd", "Pd", "Pd", "B", "Pd", "Pd", "B", "Pd", "Pd", "Pd", "Pd", "B", "Pd", "Pd", "B", "Pd", "Pd", "Pd", "Pd", "B", "Pd", "Pd", "B", "Pd", "Pd", "Pd", "Pd", "B", "Pd", "Pd"], "cartesian_positions_angstrom": [[0.671, 2.072, -11.432], [4.415, 7.184, -11.239], [4.572, 4.461, -11.167], [2.12, 3.287, -10.379], [3.12, 5.878, -10.137], [1.717, 0.611, -10.122], [1.148, 5.609, -9.154], [4.762, 2.366, -9.155], [3.851, 7.463, -8.659], [2.773, 2.563, -8.551], [3.642, 4.719, -8.539], [1.243, 7.488, -8.16], [2.088, 2.502, -7.103], [0.424, 2.504, -7.1], [2.432, 0.001, -7.096], [0.479, 5.05, -7.047], [0.111, 0.003, -7.06], [2.055, 5.041, -7.023], [0.089, 3.765, -6.278], [2.422, 3.764, -6.252], [2.468, 1.255, -6.254], [0.053, 1.264, -6.25], [2.469, 6.302, -6.244], [0.065, 6.3, -6.238], [3.775, 3.776, -5.443], [3.784, 6.264, -5.391], [3.78, 1.292, -5.397], [1.255, 3.765, -5.265], [1.261, 1.236, -5.286], [1.265, 6.329, -5.268], [3.779, 5.021, -4.489], [3.779, 2.53, -4.493], [3.776, 0.003, -4.496], [1.258, 5.04, -4.419], [1.256, 2.509, -4.42], [1.261, 0.004, -4.41], [2.518, 0.0, -3.561], [2.518, 2.518, -3.561], [2.518, 5.036, -3.561], [0.0, 0.0, -3.561], [0.0, 2.518, -3.561], [0.0, 5.036, -3.561], [2.518, 1.259, -2.67], [2.518, 3.777, -2.67], [2.518, 6.294, -2.67], [0.0, 1.259, -2.67], [0.0, 3.777, -2.67], [5.036, 6.294, -2.67], [3.777, 6.294, -1.78], [3.777, 1.259, -1.78], [3.777, 3.777, -1.78], [1.259, 6.294, -1.78], [1.259, 1.259, -1.78], [1.259, 3.777, -1.78], [3.777, 7.553, -0.89], [3.777, 2.518, -0.89], [3.777, 5.036, -0.89], [1.259, 7.553, -0.89], [1.259, 2.518, -0.89], [1.259, 5.036, -0.89], [0.0, 5.036, 0.0], [0.0, 0.0, 0.0], [0.0, 2.518, 0.0], [2.518, 5.036, 0.0], [2.518, 0.0, 0.0], [2.518, 2.518, 0.0], [0.0, 6.294, 0.89], [0.0, 1.259, 0.89], [0.0, 3.777, 0.89], [2.518, 6.294, 0.89], [2.518, 1.259, 0.89], [2.518, 3.777, 0.89], [1.259, 3.777, 1.78], [1.259, 6.294, 1.78], [1.259, 1.259, 1.78], [3.777, 3.777, 1.78], [3.777, 6.294, 1.78], [3.777, 1.259, 1.78], [1.259, 5.036, 2.67], [1.259, 7.553, 2.67], [1.259, 2.518, 2.67], [3.777, 5.036, 2.67], [3.777, 7.553, 2.67], [3.777, 2.518, 2.67], [2.518, 2.518, 3.561], [2.518, 5.036, 3.561], [2.518, 0.0, 3.561], [5.036, 2.518, 3.561], [5.036, 5.036, 3.561], [5.036, 0.0, 3.561], [5.035, 1.258, 4.396], [2.517, 1.258, 4.395], [2.518, 6.31, 4.476], [2.52, 3.76, 4.476], [5.033, 3.765, 4.484], [5.037, 6.303, 4.485], [3.774, 1.256, 5.236], [1.258, 1.258, 5.24], [3.783, 6.321, 5.398], [3.782, 3.75, 5.4], [1.252, 3.753, 5.399], [1.254, 6.322, 5.401], [3.773, 2.414, 6.235], [3.772, 0.097, 6.235], [3.738, 5.035, 6.246], [1.26, 0.098, 6.238], [1.26, 2.42, 6.237], [1.313, 5.036, 6.248], [5.031, 0.476, 7.034], [2.514, 2.082, 7.046], [2.516, 0.441, 7.042], [5.034, 2.029, 7.032], [2.532, 5.039, 7.062], [0.034, 5.046, 7.866], [2.481, 3.635, 8.558], [2.478, 6.44, 8.557], [4.953, 7.49, 9.104], [4.959, 2.59, 9.1], [1.065, 5.018, 9.771], [2.396, 1.258, 9.974], [4.093, 5.035, 10.477], [0.478, 1.261, 10.765], [1.659, 3.675, 11.231], [1.659, 6.388, 11.214], [4.186, 2.592, 11.882], [4.193, 7.468, 11.878], [3.015, 5.027, 12.349], [1.601, 1.258, 12.699], [-0.003, 5.025, 13.149], [3.598, 1.247, 13.514], [2.452, 3.682, 13.914], [2.446, 6.39, 13.884], [4.953, 2.589, 14.624], [4.937, 7.457, 14.638], [1.071, 5.029, 15.023], [2.523, 1.256, 15.416], [4.09, 5.026, 15.834], [0.514, 1.239, 16.234], [1.645, 3.677, 16.595], [1.672, 6.409, 16.551], [4.204, 2.571, 17.343], [4.237, 7.457, 17.421], [2.974, 5.021, 17.684], [1.646, 1.255, 18.195], [-0.048, 5.004, 18.516]]}}], "run_times": ["structure search with the learned potential PET-MAD (145 atoms): 921 s on 16 vCPUs (Intel Xeon).", "r²SCAN relaxation in our DFT code (145 atoms): 338 s on 16 vCPUs (AMD EPYC).", "r²SCAN single point in our DFT code (145 atoms): 310 s on 16 vCPUs (AMD EPYC)."]}